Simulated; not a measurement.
{"step": "cyclo[CCCH2CH2CCHCH2CH2]* → cyclo[CCCH2CH2CHCCH2CH]* + H*", "face": "Ir(211)", "about": "Part of a network of reactions for the thermal atomic layer deposition of Ir on itself. The slab was cut from the crystal at rev-vdW-DF2's lattice (a = 3.859 Å), and is 8.5 Å thick, with its lowest 50% of atoms held. It has (111) terraces three atoms wide, between (100) steps. In rev-vdW-DF2's tests of this slab with Cl, CO and an adatom, a finer k-mesh than the energies' moved an energy of adsorption by up to 0.008 eV (0.4%), a wider cell (where the site was the same) by 0.009 eV (0.5%), and more held layers by 0.02 eV (1.2%), where the percentages are of those energies' mean size.", "method": "Plane-wave PAW DFT in our DFT code. rev-vdW-DF2 made the structures and vibrations, from starts that learned potentials proposed, and r²SCAN+rVV10, optB88-vdW and RPBE are single points on those structures. optB88-vdW is close kin to rev-vdW-DF2, so their agreement shows little, and RPBE has no dispersion, so it binds large fragments too weakly. A star marks what is adsorbed. Each fragment is alone in its cell on a clean face, where a film that grows is crowded and rough. Energies are electronic, with no zero-point energy unless they say so. The slab is Ir72, with its lowest 36 atoms held, in a cell of 1.09 nm² by 25 Å, with a dipole correction. Its k-mesh is 2×2 shifted for structures and 3×3 shifted for energies, which are extrapolated from a Gaussian smearing of 0.2 eV. Each energy had a search for lower electronic states. rev-vdW-DF2's also tested for a magnet, and the other methods have spin only where it found one. Wavenumbers are with the slab held still, so by the reduced mass the stretch of a bond to one of its atoms is too low, by up to about half where that atom is much the lighter. Reactants and products are each at their lowest found, and apart, from runs that aren't among those timed here. Atoms count as bonded within 1.22 times the sum of their covalent radii plus 0.1 Å, and hollows of different stacking aren't told apart.", "search": "The learned potential PET-MAD began 18 scans and 40 guesses with the bonds half made, and refined the lowest, which it also tried at 24 other places. Another learned potential climbed from 32 copies of the lowest tops. DFT tried 2 of the lowest paths, and a lower one may exist. Moves between sites and conformers are taken to be faster than the step. One calculator jumped between all these structures, which is the likely cause of any warning on its trajectory's energy.", "known_errors": ["Against 15 barriers of small molecules on Ru, Rh, Ir and NiAl, derived from measurements (three are those of functionals that match molecular beams, one of them RPBE), the mean absolute error was 0.41 eV (46% of the mean size) in rev-vdW-DF2, 0.50 (55%) in r²SCAN+rVV10, 0.35 (39%) in optB88-vdW and 0.16 (18%) in RPBE. On average rev-vdW-DF2 put the 7 from the gas 0.56 eV (77%) too low, the 5 splittings on the surface 0.29 eV (31%) too low and the 3 recombinations 0.28 eV (22%) too high. In rev-vdW-DF2, 29 differences between them of over 0.2 eV (0.87 on average) were 58% off, and 86% had the right sign. So rev-vdW-DF2 missed our pass mark (0.2 eV and 25%, with differences under 50% off and 85% right in sign). RPBE met it. Trends between faces are barely tested. No measured case had a halogen, a precursor or a large ligand, or was on Mo or a silicide.", "A random 162 steps were searched again on PET-MAD alone, about three times as hard and from another seed. In rev-vdW-DF2 its top was over 0.1 eV lower (about 14% of a typical barrier) in 24, and that much higher in 11. Only 10 of the lower ones were converged saddles that lead to the products, and those were at most 0.5 eV lower.", "As a test of the program alone, VASP made r²SCAN+rVV10 single points on the same structures for 1099 steps of smaller fragments without spin. Its barriers differed from our DFT code's by a mean 0.004 eV (0.6% of their mean size), and by at most 0.03."], "outcome": "The top is a saddle that was converged on DFT's forces, with a negative curvature along its mode. DFT relaxations from its two sides gave the structures before and after it. Those could stop at 0.05 eV/Å, so either may be a shelf and no true minimum.", "top_above_the_reactants_eV": {"rev-vdW-DF2": 0.73, "r²SCAN+rVV10": 0.73, "optB88-vdW": 0.83, "RPBE": 0.87, "range": "0.14 eV, 18% of their mean size (0.10 eV without RPBE)"}, "reaction_energy_eV": {"rev-vdW-DF2": -0.27, "r²SCAN+rVV10": -0.33, "optB88-vdW": -0.19, "RPBE": -0.15, "range": "0.18 eV, 77% of their mean size (0.14 eV without RPBE)", "signs": "agree"}, "rates": {"about": "By transition-state theory, at kT/h over the highest in free energy of the top and the two sides, with no tunnelling, diffusion or count of equivalent paths. Where two fragments meet, a constant is per site, and is to be multiplied by both coverages. The adsorbate's atoms vibrate harmonically on a rigid slab, with imaginary modes and those under 50 cm⁻¹ raised to that, which understates the entropy of what is loosely bound.", "°C": [200, 300, 400], "forward": {"rev-vdW-DF2_zero_point_change_to_the_top_eV": -0.15, "rev-vdW-DF2_prefactor_over_the_top_at_300_°C_per_s": "6.0e+12", "log10_rate_constant_per_s": {"rev-vdW-DF2": [6.5, 7.6, 8.5], "r²SCAN+rVV10": [6.5, 7.7, 8.5], "optB88-vdW": [5.4, 6.8, 7.7], "RPBE": [5.1, 6.5, 7.5], "range": [1.4, 1.2, 1.0], "range_without_RPBE": [1.1, 0.9, 0.8]}}, "backward": {"rev-vdW-DF2_zero_point_change_to_the_top_eV": 0.0, "rev-vdW-DF2_prefactor_over_the_top_at_300_°C_per_s": "9.8e+12", "log10_rate_constant_per_s": {"rev-vdW-DF2": [2.3, 4.2, 5.5], "r²SCAN+rVV10": [1.6, 3.6, 5.1], "optB88-vdW": [2.1, 4.0, 5.4], "RPBE": [2.1, 4.0, 5.4], "range": [0.7, 0.6, 0.4], "range_without_RPBE": [0.7, 0.6, 0.4]}}}, "in_rev-vdW-DF2": {"apart": {"cyclo[CCCH2CH2CCHCH2CH2]*": "C to 2 Ir (×3); C to 1 Ir", "cyclo[CCCH2CH2CHCCH2CH]*": "C to 2 Ir (×3); C to 1 Ir (×2)", "H*": "H to 2 Ir"}, "along_the_path": {"before": {"eV_against_the_top_on_the_structures_mesh": -0.74, "parting_C15–H16_Å": 1.1, "bonded": "C to 2 Ir (×3); C to 1 Ir"}, "top": {"eV_against_the_top_on_the_structures_mesh": 0.0, "parting_C15–H16_Å": 1.57, "bonded": "C to 2 Ir (×3); C to 1 Ir (×2); H to 1 Ir"}, "after": {"eV_against_the_top_on_the_structures_mesh": -0.48, "parting_C15–H16_Å": 2.58, "bonded": "C to 2 Ir (×3); C to 1 Ir (×2); H to 2 Ir"}}, "at_the_top": {"bonds_to_the_slab_Å": {"C1–Ir(s)": [2.01, 2.24], "C2–Ir(s)": [2.04, 2.18], "C9–Ir(s)": [2.18], "C11–Ir(s)": [2.02, 2.19], "C15–Ir(s)": [2.36], "H16–Ir(s)": [1.63]}, "own_bonds_Å": {"C1–C2": 1.43, "C2–C3": 1.52, "C3–C6": 1.55, "C6–C9": 1.52, "C9–C11": 1.44, "C11–C12": 1.53, "C1–C15": 1.49, "C12–C15": 1.53}, "bader_charge_e": -0.4, "bader_charges_e": {"C1": -0.21, "C2": -0.21, "C3": 0.05, "C6": 0.05, "C9": -0.07, "C11": -0.24, "C12": 0.05, "C15": -0.05}, "work_function_eV": {"clean": 5.53, "with_it": 4.4}, "d_band_centre_of_the_bonded_atoms_when_clean_eV": -2.05, "largest_move_of_a_slab_atom_Å": 0.23, "wavenumbers_cm-1": "784i 114 168 197 206 266 307 332 371 394 420 451 485 520 565 636 702 709 797 819 849 879 892 942 955 999 1022 1064 1080 1124 1162 1168 1199 1238 1259 1265 1293 1302 1368 1413 1416 1447 2057 2909 2921 2943 2949 2968 2978 2989 3020", "structure_Å": "C1 0.00 0.00 1.12; C2 0.13 1.36 1.57; C3 0.57 1.77 2.96; H4 0.31 0.98 3.67; H5 0.01 2.66 3.27; C6 2.09 2.10 2.98; H7 2.22 3.17 2.76; H8 2.50 1.93 3.99; C9 2.90 1.34 1.94; H10 3.84 1.84 1.66; C11 2.81 -0.07 1.68; C12 1.89 -1.01 2.46; H13 1.64 -0.61 3.46; H14 2.41 -1.97 2.63; C15 0.61 -1.25 1.66; H16 0.93 -2.53 0.80; H17 -0.12 -1.93 2.12; Ir(s) -0.87 0.02 -0.69; Ir(s) 1.73 1.02 0.13; Ir(s) -0.53 2.61 0.11; Ir(s) 3.78 -0.85 0.09; Ir(s) 1.26 -1.70 -0.57"}}, "run_times": ["a search for a fragment's poses with the learned potential PET-MAD (89 atoms): 551 s on 16 vCPUs (Intel Xeon).", "a search for a step's saddles with the learned potential PET-MAD (89 atoms): 1,007 s on 16 vCPUs (Intel Xeon).", "rev-vdW-DF2 search for a saddle and its ends in our DFT code, with the learned potential PET-MAD choosing the steps (89 atoms): 516 s on 16 vCPUs (AMD EPYC).", "rev-vdW-DF2 relaxation of a slab in our DFT code (72 atoms): 37 s on 16 vCPUs (AMD EPYC).", "rev-vdW-DF2 single point on a slab in our DFT code, with a search for lower electronic states, 3 runs (72 to 89 atoms): 23 to 568 s each on 16 vCPUs (AMD EPYC, Intel Xeon).", "r²SCAN+rVV10 single point on a slab in our DFT code, with a search for lower electronic states, 2 runs (72 to 89 atoms): 120 to 444 s each on 16 vCPUs (AMD EPYC, Intel Xeon).", "optB88-vdW single point on a slab in our DFT code, with a search for lower electronic states, 2 runs (72 to 89 atoms): 48 to 100 s each on 16 vCPUs (AMD EPYC, Intel Xeon).", "RPBE single point on a slab in our DFT code, with a search for lower electronic states, 2 runs (72 to 89 atoms): 37 to 51 s each on 16 vCPUs (AMD EPYC).", "searches for saddles and their ends with a learned potential, and not DFT (89 atoms): 20 s on one shared H100.", "rev-vdW-DF2 force constants of an adsorbate by finite differences in our DFT code, 3 runs (89 atoms): 576 to 616 s each on 16 vCPUs (AMD EPYC)."]}